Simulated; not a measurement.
{"formula": "KZnSb", "space_group": "P6_3/mmc", "property": "Mössbauer parameters", "of": {"nucleus": "121Sb"}, "method": {"name": "r²SCAN+rVV10", "program": "dft", "known_error": "In our tests its isomer shifts missed 16 measured ones by 0.5 mm/s on average, and its quadrupole couplings missed 83 measured ones of various elements, three of them Sb's, by 10% in the median."}, "notes": ["The parameters are for atoms at rest. Velocities are for the γ ray of 37.13 keV. The coupling is eQVzz, for the ground level's tabulated quadrupole moment Q of −543 mb (Stone, IAEA, INDC(NDS)-0833, 2021).", "The isomer shift is against InSb, from the density at the nucleus by a straight line that is fitted to the measured shifts of 16 sites. In our tests that line put InSb itself at +0.47 mm/s, and not at zero. How well it ranks similar crystals hasn't been tested.", "Spin–orbit coupling is left out, which can move the gradients at and beside Sb. In our tests it moved some heavy elements' by next to nothing, and Bi's in Bi₂Se₃ by over half.", "The remaining notes are on the crystal's structure and ground state.", "Without spin–orbit coupling, a narrow gap in r²SCAN+rVV10 of a compound of Sb, Te, Hg or Tl can be too wide as well as too narrow.", "With spin–orbit coupling a gap in r²SCAN+rVV10 is usually too narrow, so it needn't be nearer the real one than the gap without."], "values": {"sites": {"Sb": {"isomer_shift_mm_per_s": 1.39, "quadrupole_coupling_mm_per_s": 4.93, "Vzz_1e21_V_per_m2": -11.3, "asymmetry": 0, "Vzz_axis": "along c"}}}, "structure": {"cell": {"a": 4.507, "c": 10.37}, "sites": [["K", "2a", 0, 0, 0], ["Zn", "2c", "1/3", "2/3", 0.25], ["Sb", "2d", "1/3", "2/3", 0.75]], "relaxed_in": "r²SCAN+rVV10", "starting_structure": "a measured one from the Crystallography Open Database"}, "ground_state": {"method": "r²SCAN+rVV10", "program": "dft", "energy_above_hull_meV_per_atom": 0, "magnetic_order": "none"}, "notes_on_the_results": {"notes": ["By Löwdin's projections, Sb's valence shell holds 1.76 s and 4.66 p electrons, of which the p orbital along the axis of Vzz holds 1.69 electrons, and the two across it 1.48 each on average. These counts move charge from anions to cations, so they compare only between sites with like neighbours, and to about 0.03 electron. In our tests such counts followed large changes of a gradient, but not always those of about 10%. In a few test crystals an s electron was worth about −19 mm/s of shift, and a p electron +1."]}, "run_times": {"this_property": ["r²SCAN+rVV10 single point with electric field gradients (6 atoms, 256 k-points): 9 s on 4 vCPUs (AMD EPYC).", "r²SCAN+rVV10 single point (6 atoms, 256 k-points): 11 s on 4 vCPUs (AMD EPYC).", "Together these used 80 vCPU-seconds."]}}